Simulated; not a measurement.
{"material": "amorphous Zr₆₈P₁₉Si₈Pt₅", "nominal_atomic_percent": {"P": 19.0, "Pt": 5.0, "Si": 8.0, "Zr": 68.0}, "how_its_cells_were_made": "The learned potential PET-MAD-S 1.6 cooled 6 melts of about 100 atoms (starting temperature 2500 to 2800 K) at 28 to 31 K/ps, with its pressure corrected to DFT's, to 45% of their starting temperature, and then to 300 K in a few ps. VASP, in r²SCAN at one k-point, without spin, then relaxed each glass's atoms and volume at 0 K. So fast a quench leaves more disorder than a real glass has, and the composition may really crystallise or unmix.", "cell": "Number 5 of 6. One cell's values scatter about the glass's.", "atoms_in_the_cell": {"P": 18, "Pt": 5, "Si": 8, "Zr": 66}, "structure": {"method": "A learned potential's quench, relaxed in r²SCAN by VASP.", "cubic_cell_side_angstrom": 12.46, "positions_angstrom": {"P": [[0.39, 10.78, 5.89], [2.7, 1.13, 5.36], [1.73, 3.02, 12.46], [4.02, 8.69, 8.96], [11.22, 9.36, 1.79], [0.21, 11.43, 9.64], [8.33, 9.94, 2.54], [2.09, 11.85, 0.49], [9.87, 0.2, 4.4], [6.01, 5.71, 1.33], [1.29, 2.89, 8.35], [5.85, 3.73, 9.05], [11.44, 5.17, 1.86], [5.49, 11.29, 10.89], [2.3, 8.29, 4.18], [9.99, 1.81, 0.47], [3.56, 0.87, 9.45], [4.27, 5.31, 6.14]], "Pt": [[5.29, 1.17, 2.27], [4.7, 8.96, 3.68], [1.95, 8.34, 0.6], [1.98, 6.66, 7.8], [6.52, 3.61, 2.52]], "Si": [[8.58, 6.34, 4.86], [9.05, 0.84, 8.6], [9.41, 4.36, 7.64], [8.61, 8.15, 9.86], [10.56, 7.59, 4.8], [5.6, 10.25, 5.82], [9.19, 9.71, 7.21], [12.25, 7.26, 8.63]], "Zr": [[3.66, 3.35, 10.59], [3.98, 3.78, 1.3], [10.23, 2.05, 6.19], [0.1, 0.36, 4.32], [4.79, 11.17, 8.26], [7.88, 11.84, 6.39], [6.25, 1.19, 9.8], [3.8, 2.91, 7.52], [1.16, 1.2, 10.63], [7.97, 10.9, 9.58], [4.17, 0.85, 12.22], [8.75, 2.95, 10.58], [10.4, 0.03, 10.98], [7.43, 1.56, 0.61], [0.14, 7.36, 2.92], [7.6, 1.4, 3.98], [1.08, 10.39, 2.67], [10.01, 11.91, 1.82], [5.17, 0.54, 5.73], [4.34, 6.61, 11.97], [4.05, 10.08, 0.99], [6.47, 8.33, 1.59], [4.42, 6.01, 8.89], [1.64, 9.66, 8.05], [1.44, 5.65, 0.5], [1.09, 3.59, 2.63], [6.67, 8.55, 7.83], [5.97, 6.06, 4.0], [9.42, 7.35, 2.39], [2.1, 5.61, 4.83], [11.27, 2.5, 8.95], [0.36, 8.19, 5.97], [11.04, 9.36, 9.6], [7.52, 5.74, 9.33], [8.86, 4.28, 1.3], [4.01, 7.96, 6.26], [2.84, 10.77, 10.5], [1.67, 0.3, 7.63], [3.55, 6.83, 2.34], [0.12, 0.99, 1.11], [11.6, 3.6, 12.13], [9.76, 7.11, 7.32], [1.75, 7.81, 10.5], [7.09, 11.24, 0.43], [6.02, 8.75, 10.81], [6.11, 11.28, 3.32], [6.26, 3.98, 11.73], [7.3, 2.44, 7.22], [8.24, 3.86, 4.73], [0.78, 2.86, 5.63], [12.28, 4.95, 7.33], [8.03, 6.53, 12.1], [11.43, 7.22, 12.44], [0.02, 10.42, 12.16], [1.13, 4.82, 10.09], [4.39, 3.19, 4.42], [9.31, 9.44, 12.26], [11.03, 11.68, 7.55], [2.92, 10.84, 5.17], [10.49, 5.62, 9.96], [2.81, 0.62, 2.82], [11.11, 4.99, 4.54], [10.53, 10.13, 4.38], [10.63, 2.46, 2.98], [6.75, 5.55, 6.79], [7.67, 8.77, 4.85]]}}, "density": {"method": "The volume that VASP's r²SCAN gave after the learned potential's quench.", "known_error": "Against 31 measured amorphous metals it was 3% high on average, and its root-mean-square error in a change was 9%.", "g_per_cm3": 6.68}, "resistivity": {"method": "Calculated by the Kubo–Greenwood formula, in r²SCAN without spin, by our plane-wave PAW DFT code, at 500 eV on a shifted 3×3×3 mesh. The formula's delta function is broadened to a half-width of 0.1 eV at 1/e of its height. The conductivity is averaged over the axes. The structure is VASP's relaxed one, with no thermal motion, so the temperature enters only by the Fermi function. Spin–orbit coupling, localisation beyond the cell, and a real sample's impurities, voids and surfaces are left out.", "known_error": "It narrowly missed our bar on 93 measured amorphous metals with under 40% of Mn, Fe and Co. It was about 10% low on average, and the root-mean-square error of the logarithm was 26% (32% among films), against 53% for one constant. By a split made afterwards, the 71 that are based on transition metals give 21% against 28%, with 83% of clearly different pairs in the right order, where our bar is 85%. All ten that measure over 300 µΩ cm came out at 0.4 to 0.7 of that. Only one of the 93 held nitrogen, and none was a boride or phosphide of an early transition metal.", "at_300_k_microohm_cm": 186.0, "at_other_broadenings_microohm_cm": {"0.05 eV": 202.0, "0.2 eV": 185.0, "0.4 eV": 182.0}, "notes_on_the_results": {"cautions": ["Among the checked alloys that were calculated at 100 to 200 µΩ cm, one constant did as well as this method (22%), so a small difference from another such alloy may not be real."]}}, "density_of_states": {"method": "Our sums over the same levels, in r²SCAN without spin, by our plane-wave PAW DFT code, each broadened by exp(−x²/s²) with s = 0.15 eV, and counting both spins.", "known_error": "It wasn't checked against measurements. A measured Sommerfeld coefficient is larger than the bare one, by the electrons' coupling to vibrations and spins.", "at_the_fermi_level_per_ev_and_atom": 0.78}, "run_times": ["r²SCAN ground state and Kubo–Greenwood sums in our DFT code (97 atoms): 248 s on 16 vCPUs (AMD EPYC)."]}